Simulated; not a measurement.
{"formula": "CsAgUS3", "space_group": "Cmcm", "property": "orbital make-up of the electronic states", "method": {"name": "r²SCAN+rVV10, with Löwdin's projections of the states", "program": "our DFT code", "known_error": "In our tests on 61 crystals, our DFT code and VASP agreed within 0.05 eV on a centre and 1 point on a share nine times in ten, but another choice of orbitals often changes a share by 10 to 60% of itself, and typically moves a centre by 0.1 eV, or by 0.3 for an early metal's d and 0.7 for a metal's p."}, "notes": ["Our DFT code projects the states on free atoms' orbitals, made orthogonal by Löwdin's method, and our own script averages over energy, so counts and shares are approximate.", "A shell's centre is the mean energy of the middle 80% of its filled states, over all its element's atoms, and its marks are the means around their 10% and 90% points. Its count includes its share of the bonds, so a formally empty shell has one too.", "Energies are from the valence-band top, and states are counted down to −12 eV, or −17 for Cs 5p, U 6d and S 3p. A shell may have gaps between its marks, so its centre is a mean and needn't be a level. Weight in a distant band can pull a mark far out, and the centre too.", "In reality the 5f states of U are much changed by spin–orbit coupling and by correlation, which are left out, so their figures are only a rough guide.", "The shares of the highest filled and the lowest empty state are means over any states that are degenerate with them. Those within 0.3 eV can differ, since a flatter band nearby can outweigh that state.", "The rest of the states lies in shells that aren't named, such as most elements' outer s, or in no orbital, as between the atoms. Most metals' empty p shells aren't projected on, so their neighbours' counts and shares take in part of that weight.", "The empty d shell of Cs isn't projected on, so the other atoms' shares take in part of that weight.", "The d shell of U is wide enough to take in part of the neighbours' states, so its weight in the filled states can be too high.", "These states are calculated without spin–orbit coupling, which would split Cs 5p.", "The remaining notes are on the crystal's structure and ground state.", "A partly filled 5f shell has several states in r²SCAN, and a calculation can end in one that is up to 0.1 eV per atom above the lowest, with another gap and another ranking of the magnetic orders.", "The ground state's moments on uranium are the spins alone, without the orbital moments that spin–orbit coupling brings. The real moments on uranium, and their order, may be quite different, or they may vanish.", "r²SCAN puts the filled 5f levels of uranium too high and the empty ones too low, so the real gap may be much wider than r²SCAN's.", "The ground state's two gaps alone don't show whether spin–orbit coupling has inverted the bands.", "With spin–orbit coupling a gap in r²SCAN+rVV10 is usually too narrow, unless the bands are inverted, so it needn't be nearer the real one than the gap without.", "r²SCAN+rVV10 can choose the wrong magnetic order, or give one to a crystal that really has none."], "caution": "The crystal's structure or ground state is in some doubt; see the notes after the results.", "structure": {"cell": {"a": 4.098, "b": 15.137, "c": 10.534}, "sites": [["Cs", "4c", 0, 0.2593, 0.25], ["Ag", "4c", 0, 0.5461, 0.25], ["U", "4a", 0, 0, 0], ["S", "4c", 0, 0.9464, 0.25], ["S", "8f", 0, 0.3816, 0.5393]], "relaxed_in": "r²SCAN+rVV10", "starting_structure": "a measured one from the Crystallography Open Database"}, "values": {"filled_shells": {"Cs 5p": {"electrons_per_atom": 6.0, "centre_eV": -8.67, "lower_mark_eV": -9.0, "upper_mark_eV": -8.2}, "Ag 4d": {"electrons_per_atom": 9.7, "centre_eV": -4.51, "lower_mark_eV": -5.3, "upper_mark_eV": -2.1}, "U 6d": {"electrons_per_atom": 2.4, "centre_eV": null, "lower_mark_eV": null, "upper_mark_eV": -2.2}, "U 5f": {"electrons_per_atom": 2.9, "centre_eV": -0.79, "lower_mark_eV": -2.5, "upper_mark_eV": -0.1}, "S 3p": {"electrons_per_atom": 4.7, "centre_eV": -2.96, "lower_mark_eV": -5.1, "upper_mark_eV": -1.5}}, "shares_within_0.3_eV_of_the_valence_band_top_percent": {"U 5f": 89, "S 3p": 8, "U 6d": 1, "Ag 4d": 1, "the rest": 1}, "shares_within_0.3_eV_of_the_conduction_band_bottom_percent": {"U 5f": 86, "U 6d": 5, "S 3p": 5, "Ag 4d": 1, "the rest": 3}, "shares_of_the_highest_filled_state_percent": {"U 5f": 90, "S 3p": 8, "Ag 4d": 1, "the rest": 1}, "shares_of_the_lowest_empty_state_percent": {"U 5f": 92, "S 3p": 2, "Ag 4d": 1, "U 6d": 1, "the rest": 4}, "other_spins_edge_below_the_valence_band_top_eV": 1.04, "other_spins_edge_above_the_conduction_band_bottom_eV": 1.15, "top_and_bottom_have_opposite_spins": false}, "ground_state": {"method": "r²SCAN+rVV10", "program": "our DFT code", "energy_above_hull_meV_per_atom": 0, "magnetic_order": "ferromagnetic", "kind_of_order_is_decided_in_this_method": false}, "notes_on_the_results": {"notes": ["Part of U 6d lies far down, among the s bands, which pull its lower mark down to −12.9 eV, and can pull its centre too, which comes out at −4.88 eV, so neither is given as a value.", "The highest energy at which Cs 5p holds most of the states is −8.34 eV, and the next band begins 2.65 eV above that.", "The remaining notes are on the crystal's structure and ground state.", "The magnetic order is undecided, since the lowest states are too close to rank with confidence."]}, "run_times": {"this_property": ["Our DFT code, r²SCAN+rVV10 single point with density of states (12 atoms, 192 k-points, 1,176-point k-mesh for the density of states, spin-polarised): 3.8 min on 16 vCPUs (AMD EPYC)."]}}